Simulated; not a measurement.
{"formula": "Ba3Np2N6", "space_group": "I4/mmm", "property": "Bader charges", "method": {"name": "r²SCAN, with Bader's analysis of the density", "program": "our DFT code", "known_error": "In our tests on over 100 crystals, our DFT code's and VASP's mean charges of an element differed by 0.01 e in the median, and by about 0.3 e at most, in perchlorates, where our DFT code's match a calculation with all the electrons."}, "notes": ["Sites are numbered by element in the order of the structure's list, and are given only where an element's atoms differ by 0.05 e or more.", "A Bader charge is not an oxidation state: in a salt it's usually smaller, and in an alloy it also counts how the atoms share the space.", "Our own script averages the atoms' charges, and gives any maximum of the density on a bond between two like atoms of a non-metal or metalloid to those atoms.", "The values leave out spin–orbit coupling.", "The remaining notes are on the crystal's structure and ground state.", "A partly filled 5f shell has several states in r²SCAN, and a calculation can end in one that is up to 0.1 eV per atom above the lowest, with another gap and another ranking of the magnetic orders. In our tests, r²SCAN's volumes for metals with moments on uranium, plutonium or americium ran from 6% too small to 15% too large.", "The ground state's moments on neptunium are the spins alone, without the orbital moments that spin–orbit coupling brings. The real moments on neptunium, and their order, may be quite different, and in many such metals they vanish.", "DFT can miss strong correlation in the 5f bands of neptunium, so the real states at the Fermi level may be quite different.", "r²SCAN can give a metal moments that are too large, or that the real one lacks, and can choose the wrong order."], "caution": "Some of these results are doubtful; see the notes after them.", "values": {"mean_charges_e": null}, "structure": {"cell": {"a": 4.309, "c": 22.146}, "sites": [["Ba", "2a", 0, 0, 0], ["Ba", "4e", 0, 0, 0.1862], ["Np", "4e", 0, 0, 0.403], ["N", "4e", 0, 0, 0.3136], ["N", "8g", 0, 0.5, 0.0896]], "relaxed_in": "r²SCAN", "starting_structure": "a calculated one from the Alexandria database"}, "ground_state": {"method": "r²SCAN", "program": "our DFT code", "energy_above_hull_meV_per_atom": 65, "magnetic_order": "ferrimagnetic"}, "notes_on_the_results": {"notes": ["A run for this analysis departs from the ground state's: a moment differs by 0.69 μB. So one of the two isn't converged, or they are in different states. For that reason its figures, which follow, don't count as the crystal's values.", "Bader charges, in e, as each element's mean: Ba +1.45, Np +2.09 and N −1.42.", "Where an element's atoms differ, their charges by site are: Ba1 +1.41, Ba2 +1.47, Np +2.05 to +2.13, N1 −1.46 and N2 −1.40.", "The atoms' regions have mean volumes, in Å³, of: Ba 24.8, Np 18.1 and N 15.8.", "The remaining notes are on the crystal's structure and ground state.", "In its magnetic order, a distortion shifts atoms by up to 0.02 Å, which is averaged out in the structure that is given."]}, "run_times": {"this_property": ["Our DFT code, r²SCAN single point with Bader charges (22 atoms, 256 k-points, spin-polarised): 2.7 min on 16 vCPUs (Intel Xeon)."]}}